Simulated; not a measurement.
{"formula": "BaPd(PO4)2", "space_group": "C2/m", "property": "point defect", "of": {"defect": "interstitial Ba"}, "method": {"name": "r²SCAN supercell at one k-point, searched from several starting structures in PBEsol, relaxed in VASP, given its energies by single points in our DFT code, corrected for its size, and set against HSE06's band edges", "program": "VASP 6.6.1 for the supercells' structures, with our DFT code for their energies, our DFT code for the band edges and the permittivity, and pydefect 0.10.1 for the correction", "known_error": "This sort of defect wasn't checked systematically, but donors' levels deeper than 0.1 eV were 0.4 eV from measured ones on average, and anion vacancies' 0.6 eV; formation energies were 0.5 eV off for Schottky and Frenkel pairs, nearly all in halides, and a like calculation of neutral oxygen vacancies was 0.8 eV off. All those tests but the oxygen vacancies' had VASP's energies for the supercells, and not our DFT code's. The cells weren't relaxed again in our DFT code, which would usually change the energies only slightly."}, "notes": ["Charges from +2 to 0 were calculated, in a supercell of 96 atoms whose images lie 10.6 Å apart. There, at one mean-value k-point, away from Γ, VASP relaxed eight defect structures with PBEsol, and then, with r²SCAN, the best at each charge that the defect held. A relaxation stops, often at its first step in the second functional, once it is predicted to gain under 4 meV more in the first or 8 meV in the second, and that gain is counted. One that runs out of steps may have up to 50 meV left. The size correction (after Kumagai and Oba) uses a static permittivity of 7.2 to 12.8 by axis.", "Each charge's spin was chosen at a k-point that splits degenerate levels, and in PBEsol unless another came close there, so a higher one may be the true one. Only its likeliest places were calculated, so a lower one may have been missed. Only the nearest neighbours are listed, so longer bonds may be left out. In such a compound of Pd, HSE06's gap may be too wide as well as too narrow, and the levels' depths err with it. The edges' error also passes into the formation energies of charged states, and of those with a shallow or localised carrier.", "The remaining notes are on the crystal's structure and ground state.", "In our tests on compounds of Rh, Ir, Pd, Pt or Au with oxygen or a halogen, the gap in r²SCAN was typically 30 to 50% narrower than HSE06's, which may itself be too wide."], "caution": "Some of these results are doubtful; see the notes after them.", "values": {"host_band_gap_eV": 2.6, "stable_charges": [2, 1, 0], "further_charges_may_be_stable": true, "transition_levels": [{"charges": "+2/+1", "above_valence_band_eV": null, "below_conduction_band_eV": null}, {"charges": "+1/0", "above_valence_band_eV": null, "below_conduction_band_eV": null}], "formation_energy_with_fermi_level_at_valence_band_top_eV": {"+2": 0.56, "+1": null, "0": null}, "formation_energy_with_fermi_level_in_mid_gap_eV": 3.17, "growth_for_these_energies": {"chemical_potentials_from_elements_at_0_K_eV": {"Ba": -8.46}, "in_equilibrium_with": ["solid BaPdP₂O₇ from the Materials Project", "solid PdO₂ (structure by analogy)", "solid Ba₂P₂O₇ from the Materials Project"]}, "opposite_growth": {"chemical_potentials_from_elements_at_0_K_eV": {"Ba": -8.95}, "in_equilibrium_with": ["solid BaPdP₂O₇ from the Materials Project", "solid PdP₂O₇ (structure by analogy)"], "adds_to_formation_energy_eV": 0.48}, "unpaired_electrons": {"+2": 0, "+1": 1, "0": 2}}, "structure": {"cell": {"a": 7.972, "b": 5.216, "c": 7.779, "beta": 95.59}, "sites": [["Ba", "2a", 0, 0, 0], ["Pd", "2c", 0, 0, 0.5], ["P", "4i", 0.3747, 0, 0.6963], ["O", "4i", 0.2471, 0, 0.5371], ["O", "4i", 0.3152, 0, 0.8753], ["O", "8j", 0.0098, 0.2577, 0.3118]], "relaxed_in": "r²SCAN", "starting_structure": "a calculated one from the Open Quantum Materials Database"}, "ground_state": {"method": "r²SCAN", "program": "our DFT code", "energy_above_hull_meV_per_atom": 2, "magnetic_order": "none"}, "notes_on_the_results": {"notes": ["Aligned by the mean electrostatic potential, HSE06's valence-band top lies 1.03 eV below r²SCAN's, and its conduction-band bottom 0.32 eV above r²SCAN's, whose gap is 1.25 eV with the supercell's settings. Unless it is said below, a deep level stays put while those edges move, so its depth changes by that edge's shift.", "The formation energies and levels are from single points in our DFT code with r²SCAN, at the same k-point, on the structures that VASP relaxed: the perfect cell's and the defect's at charges of +2, +1 and 0. The elements' energies are our DFT code's too, as the chemical potentials are. The structures, the spins, the orbitals that decide which states count and the relaxation that follows a capture are VASP's. So are r²SCAN's own gap and band edges above.", "It isn't clear whether one of its orbitals shifts with a band edge from r²SCAN to HSE06, which leaves its donor level (between 0.24 and 0.56 eV below the conduction-band bottom) and its level (+2/+1) unsettled.", "At a charge of +2, it has 8 O at 2.48 to 2.79 Å, and one Ba atom has moved 0.9 Å away from it. At a charge of +1, with one unpaired electron and 65% of the atoms' spin on one Pd, it has 8 O at 2.54 to 2.87 Å and 1 P at 3.05 Å, and one Ba atom has moved 0.9 Å away from it. At a charge of 0, with two unpaired electrons and 66% of the atoms' spin on three Pd, it has 8 O at 2.54 to 2.87 Å and 2 P at 3.04 to 3.08 Å, and one Ba atom has moved 0.9 Å away from it.", "By these energies the crystal can't form from O₂ at 1000 K and 1 bar (−1.10 eV for O), so the growth that needs the least of that gas is taken, whether or not it is the best. From its element at 0 K, whatever else that would form, it costs 8.46 eV less.", "At a charge of +1 the defect can capture a hole from the valence-band top, which frees 1.62 eV. Its luminescence isn't settled, since its level (+2/+1) turns on whether one of its orbitals moves with a band edge, which is in doubt, so these numbers are only for information. The atoms then move, by 2.8 amu^½ Å in mass-weighted distance, and give 0.83 eV to phonons, so the emission peaks at 0.79 eV. Of that relaxation, 0.17 eV is the correction for the cell's size, mostly for the ions' polarisation beyond it. The motion and its forces are only those within the cell. By the forces that set off that motion, the phonons' mean energy is 65 meV, and so the Huang–Rhys factor is 13. That makes the band 0.55 eV wide at half its height in the cold, and 0.59 eV at 300 K. The two states' parabolas cross 0.19 eV up, which is the classical barrier to capture without light. Any error in HSE06's gap passes into these energies.", "This method has missed carriers that trap themselves on low-spin Co in its oxides, so it may miss one on Pd here, and a level near a band edge may in truth be deeper. No run was made at a negative charge, since the search stops where PBEsol shows no level of the defect's own for more electrons, so such a state isn't ruled out.", "These numbers aren't settled, and are only for information. With the Fermi level at the valence-band top, the formation energy came out at 2.19 eV at a charge of +1 and 4.23 eV at 0. Counted from the valence-band top, the runs put the level (+2/+1) at 1.62 eV and the level (+1/0) at 2.04 eV."]}, "run_times": {"this_property": ["Our DFT code, r²SCAN single point (12 atoms, 64 k-points): 9 s on 4 vCPUs (Intel Xeon).", "Our DFT code, HSE06 single point with band energies (12 atoms, 108 k-points, bands at 9 k-points): 4.3 min on 16 vCPUs (Intel Xeon).", "Our DFT code, r²SCAN single point with band energies (12 atoms, 108 k-points, bands at 4 k-points): 15 s on 4 vCPUs (Intel Xeon).", "Our DFT code, r²SCAN DFPT Γ-point phonons, permittivity and Born charges with their ground state (12 atoms, 96 k-points, further k-points of its own for the field's response): 31 s on 16 vCPUs (Intel Xeon).", "pydefect, finite-size charge corrections, 9 runs: 2 to 3 s each on 4 vCPUs, summing to 25 s.", "Our DFT code, r²SCAN single point, 4 runs (1 k-point): from 2.4 min (96 atoms) to 2.7 min (97 atoms, spin-polarised) on 4 vCPUs (Intel Xeon), summing to 10 min.", "Its runs, timed or not, include those on the perfect crystal, and any on an element, but not those behind its hull of competing phases."]}}